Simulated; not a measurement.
{"formula": "Rb3NiO2", "space_group": "P4_2/mnm", "property": "phonon spectrum", "method": {"name": "harmonic phonons by finite displacements in r²SCAN+rVV10", "program": "Our DFT code for the forces and phonopy 4.13 for the interpolation, with our own scripts for the force constants and sums", "known_error": "In our tests of r²SCAN, 11 of 136 crystals with a measured structure had an imaginary mode, and in 7 crystals whose lowest mode was at 20i to 73i cm⁻¹, VASP's lay within 9 cm⁻¹ of it."}, "notes": ["The force constants are from frozen waves at 6 distinct wavevectors, on a superlattice that is at least 12 Å across.", "The LO–TO splitting is from Born charges and ε∞ found by perturbation theory in our DFT code with PBEsol+U, on the crystal as relaxed in PBEsol+U, with a U of 6.2 eV on Ni, so the longitudinal modes and the highest frequency are less sure than the rest.", "The optical frequencies at Γ are without the shift of the longitudinal modes.", "The zone's boundary is listed only where a wave doubles the cell.", "The dispersion's lines are in the reciprocal axes of the conventional cell, and run from Γ up to the wave that doubles the primitive cell. A point with * is interpolated, which is least sure for the lowest branches, and can make a real mode imaginary. At ζ = 0 the longitudinal modes have their shift for that direction.", "A negative frequency is an imaginary one.", "The remaining notes are on the crystal's structure and ground state.", "Without a U, the gap in r²SCAN+rVV10 of a compound with moments on an open d shell can be several times too narrow.", "r²SCAN+rVV10 can choose the wrong magnetic order, or give one to a crystal that really has none."], "caution": "Some of these results are doubtful; see the notes after them.", "structure": {"cell": {"a": 6.265, "c": 7.146}, "sites": [["Rb", "2a", 0, 0, 0], ["Rb", "4d", 0, 0.5, 0.25], ["Ni", "2b", 0, 0, 0.5], ["O", "4f", 0.3023, 0.3023, 0]], "relaxed_in": "r²SCAN+rVV10", "starting_structure": "a calculated one from the Materials Project"}, "values": {"has_imaginary_modes": true, "most_imaginary_frequency_cm-1": -17, "most_imaginary_at": "Z", "highest_frequency_cm-1": 711, "optical_frequencies_at_gamma_cm-1": [27, 27, 46, 52, 67, 67, 75, 80, 80, 82, 82, 96, 96, 98, 114, 124, 126, 126, 127, 139, 139, 157, 157, 180, 204, 219, 237, 278, 278, 652, 667, 674, 674], "highest_longitudinal_frequency_at_gamma_cm-1": 707, "frequencies_at_zone_boundary_cm-1": {"Z": [-17, -17, 43, 43, 44, 44, 51, 51, 83, 83, 83, 83, 92, 92, 96, 96, 99, 99, 123, 123, 141, 141, 142, 142, 157, 157, 206, 206, 229, 229, 278, 278, 658, 658, 674, 674], "M": [-12, -12, 40, 40, 58, 58, 61, 61, 71, 71, 78, 78, 78, 78, 107, 107, 108, 108, 118, 118, 135, 135, 157, 157, 159, 159, 180, 180, 195, 195, 288, 288, 666, 666, 682, 682], "R": [23, 23, 34, 34, 58, 58, 73, 73, 75, 75, 83, 83, 94, 94, 99, 99, 120, 120, 123, 123, 128, 128, 148, 148, 158, 158, 199, 199, 204, 204, 282, 282, 649, 649, 698, 698], "X": [25, 25, 27, 27, 44, 44, 71, 71, 82, 82, 84, 84, 85, 85, 100, 100, 116, 116, 126, 126, 134, 134, 149, 149, 154, 154, 200, 200, 204, 204, 284, 284, 650, 650, 706, 706], "A": [28, 28, 36, 36, 58, 58, 67, 67, 72, 72, 80, 80, 81, 81, 94, 94, 108, 108, 117, 117, 124, 124, 155, 155, 179, 179, 183, 183, 194, 194, 287, 287, 663, 663, 678, 678]}, "dispersion_cm-1": {"(ζ, 0, 0)": {"ζ = 0": [0, 0, 0, 27, 37, 46, 52, 67, 67, 75, 80, 80, 82, 82, 96, 97, 98, 114, 124, 125, 127, 139, 139, 139, 157, 180, 184, 204, 219, 237, 278, 291, 652, 667, 674, 707], "ζ = 1/4*": [18, 23, 31, 35, 42, 45, 51, 59, 74, 80, 83, 85, 90, 94, 94, 97, 103, 115, 120, 122, 129, 135, 145, 148, 152, 168, 193, 201, 212, 224, 281, 289, 650, 655, 691, 709], "ζ = 1/2": [25, 25, 27, 27, 44, 44, 71, 71, 82, 82, 84, 84, 85, 85, 100, 100, 116, 116, 126, 126, 134, 134, 149, 149, 154, 154, 200, 200, 204, 204, 284, 284, 650, 650, 706, 706]}, "(ζ, ζ, 0)": {"ζ = 0": [0, 0, 0, 27, 37, 46, 52, 67, 67, 75, 80, 80, 82, 82, 96, 97, 98, 114, 124, 125, 127, 139, 139, 139, 157, 180, 184, 204, 219, 237, 278, 291, 652, 667, 674, 707], "ζ = 1/4*": [19, 23, 28, 38, 39, 39, 60, 71, 76, 78, 81, 84, 86, 88, 98, 98, 110, 115, 118, 127, 128, 135, 149, 153, 159, 159, 181, 199, 206, 212, 283, 289, 649, 666, 680, 710], "ζ = 1/2": [-12, -12, 40, 40, 58, 58, 61, 61, 71, 71, 78, 78, 78, 78, 107, 107, 108, 108, 118, 118, 135, 135, 157, 157, 159, 159, 180, 180, 195, 195, 288, 288, 666, 666, 682, 682]}, "(0, 0, ζ)": {"ζ = 0": [0, 0, 0, 27, 27, 46, 63, 67, 67, 75, 80, 80, 82, 82, 96, 96, 98, 124, 125, 125, 127, 139, 139, 145, 157, 157, 180, 219, 237, 247, 278, 278, 652, 667, 674, 674], "ζ = 1/4*": [-2, -2, 27, 27, 33, 50, 61, 61, 67, 77, 77, 83, 93, 93, 95, 95, 100, 106, 124, 124, 137, 140, 140, 144, 157, 157, 186, 221, 228, 241, 278, 278, 654, 664, 674, 674], "ζ = 1/2": [-17, -17, 43, 43, 44, 44, 51, 51, 83, 83, 83, 83, 92, 92, 96, 96, 99, 99, 123, 123, 141, 141, 142, 142, 157, 157, 206, 206, 229, 229, 278, 278, 658, 658, 674, 674]}}, "density_of_states": {"bin_width_cm-1": 40, "percent_of_modes": [11, 16, 25, 17, 8, 6, 0, 5, 0, 0, 0, 0, 0, 0, 0, 0, 6, 5], "percent_imaginary": 0.2}, "mean_frequency_cm-1": null, "zero_point_energy_meV_per_atom": null, "vibrational_entropy_J_per_K_mol_atoms": null, "isochoric_heat_capacity_J_per_K_mol_atoms": null}, "ground_state": {"method": "r²SCAN+rVV10", "program": "our DFT code", "energy_above_hull_meV_per_atom": 0, "magnetic_order": "ferromagnetic", "kind_of_order_is_decided_in_this_method": false}, "notes_on_the_results": {"notes": ["There are imaginary modes at 2 of the 6 wavevectors that were calculated. The lowest calculated mode is 17i cm⁻¹ at Z. It has 95% of its kinetic energy on Rb, and moves the atoms mostly perpendicular to c. Rb moves furthest. So the crystal would probably distort at 0 K, unless zero-point motion prevents it. Heat can make such a structure stable, which harmonic phonons can't show.", "The sums over the modes don't count as values, since they need every mode to be real. With every imaginary mode, which is 0.2% of all, taken as a real one of the same size, the sums over the zone give a mean frequency of 179 cm⁻¹, a zero-point energy of 33.3 meV per atom, and at 298 K an entropy of 40.0 and a heat capacity of 22.6 J/(K·mol of atoms). The lowest gap in the spectrum runs from 247 to 278 cm⁻¹.", "The forces are those of its calculated ferromagnetic order at 0 K.", "The remaining notes are on the crystal's structure and ground state.", "The magnetic order is undecided, since the lowest states are too close to rank with confidence.", "The gap depends on the order: in r²SCAN+rVV10 and on the same k-points, another state, with opposed spins and no net moment, has a gap that is 0.15 eV wider."]}, "run_times": {"this_property": ["Our DFT code, r²SCAN+rVV10 single point, 30 runs (spin-polarised): from 14 s (12 atoms, 256 k-points) to 4.6 min (24 atoms, 128 k-points) on 16 vCPUs, summing to 89 min.", "Our DFT code, PBEsol+U single point, 2 runs (12 atoms, spin-polarised): 10 s (36 k-points) and 16 s (150 k-points) on 4 vCPUs (AMD EPYC).", "Our DFT code, PBEsol+U relaxation (12 atoms, 36 k-points, spin-polarised, 5 steps): 17 s on 4 vCPUs (AMD EPYC).", "Our DFT code, PBEsol+U single point with band energies (12 atoms, 150 k-points, bands at 42 k-points, spin-polarised): 9 s on 16 vCPUs (AMD EPYC).", "Our DFT code, PBEsol+U single point with band energies (12 atoms, 150 k-points, bands at 3 k-points, spin-polarised): 17 s on 4 vCPUs (AMD EPYC).", "Our DFT code, PBEsol+U DFPT permittivity and Born charges with their ground state (12 atoms, 54 k-points, further k-points of its own for the field's response, spin-polarised): 68 s on 16 vCPUs (AMD EPYC).", "phonopy, phonon spectrum and thermal properties from given force constants (12 atoms): 2 s on 4 vCPUs (AMD EPYC).", "phonopy, phonon density of states from given force constants (12 atoms): 1 s on 4 vCPUs (AMD EPYC).", "phonopy, phonon dispersion from given force constants (12 atoms): 1 s on 4 vCPUs (AMD EPYC).", "Together these used 24 vCPU-hours."]}}